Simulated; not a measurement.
{"formula": "CdMn2(P2O7)2", "space_group": "P-1", "property": "magnetic ground state among collinear orders", "method": {"name": "r²SCAN+U (U = 1.7 eV on Mn)", "program": "dft", "known_error": "On oxides and halides with a U in our tests, it told rightly whether a magnet has a net moment or is an antiferromagnet in 158 of 184, missed measured ordered moments by 0.3 μB on average, and gave an order to 10 of 11 that really have none. Its competing phases and elements may have used any of our builds. Put on one zero, their energies agreed within 0.13 meV per atom in nine of ten, but about one magnetic run in fifty ended in another state."}, "notes": ["The moments are spins alone, and a site's is that within a sphere whose radius is about 0.4 of its atom's shortest bond.", "A label such as Mn1 counts that element's sites, in the structure's order.", "In our tests on oxides, the gap in r²SCAN with a U missed measured ones by 0.5 eV on average, and was about as often too wide as too narrow."], "caution": "Some of these results are doubtful; see the notes after them.", "structure": {"cell": {"a": 4.757, "b": 7.078, "c": 7.863, "alpha": 85.93, "beta": 85.97, "gamma": 70.81}, "sites": [["Cd", "1a", 0, 0, 0], ["Mn", "1b", 0, 0, 0.5], ["Mn", "1e", 0.5, 0.5, 0], ["P", "2i", 0.0336, 0.3818, 0.2434], ["P", "2i", 0.4027, 0.2044, 0.7247], ["O", "2i", 0.0875, 0.2125, 0.375], ["O", "2i", 0.1, 0.6617, 0.9166], ["O", "2i", 0.2027, 0.0737, 0.7414], ["O", "2i", 0.1989, 0.4298, 0.6747], ["O", "2i", 0.3224, 0.427, 0.2017], ["O", "2i", 0.3778, 0.832, 0.4278], ["O", "2i", 0.4612, 0.7908, 0.1057]], "relaxed_in": "r²SCAN+U (U = 1.7 eV on Mn)", "starting_structure": "a guess, made by putting other elements into another crystal's structure, and relaxing or resizing it with learned potentials"}, "values": {"magnetic_order": "antiferromagnetic", "kind_of_order_is_decided_in_this_method": true, "net_moment_μB_per_formula_unit": 0.0, "site_moments_μB": {"Mn1": [3.27, -3.27], "Mn2": [3.31, -3.31]}, "list_of_orders": [{"order": "the ground state's order (spins opposed in none of the Mn1–Mn1 pairs at 4.76 Å, none of the Mn1–Mn2 pairs at 5.24 Å, all at 5.36 Å and all of the Mn1–Mn1 pairs at 7.08 Å)", "energy_meV_per_magnetic_atom": -1.6}, {"order": "parallel spins", "energy_meV_per_magnetic_atom": 0}, {"order": "spins opposed in none of the Mn1–Mn1 pairs at 4.76 Å, half of the Mn1–Mn2 pairs at 5.24 Å, half at 5.36 Å and all of the Mn1–Mn1 pairs at 7.08 Å", "energy_meV_per_magnetic_atom": 0.0}, {"order": "spins opposed in all of the Mn1–Mn1 pairs at 4.76 Å, all of the Mn1–Mn2 pairs at 5.24 Å, none at 5.36 Å and none of the Mn1–Mn1 pairs at 7.08 Å", "energy_meV_per_magnetic_atom": 0.1}]}, "ground_state": {"method": "r²SCAN+U", "program": "dft", "energy_above_hull_meV_per_atom": 0}, "notes_on_the_results": {"notes": ["By their coarse meshes of k-points, the list's energies can be several meV off.", "Spins are parallel out to 5.24 Å, and opposed in all of the Mn1–Mn2 pairs at 5.36 Å and in none at 5.99 Å. The spins form alternating (011) layers, 5.2 Å apart.", "This is the lowest state found from 12 collinear starts. The list's distances and energies, per Mn, are from rougher runs with fewer k-points, on the structure relaxed from parallel spins. With the full k-points, and relaxed only where that promised a gain, this state lies 1.6 meV per Mn below parallel spins. Relaxing this order promised next to no gain, so its structure is the one to which the parallel start relaxed. The list leaves out further states, from +0.1 up.", "The electrons with a U may settle in several states, and this is the lowest that a search found in this cell."]}}